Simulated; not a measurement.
{"formula": "TlInTe2", "space_group": "I4/mcm", "property": "the elastic constants, and the bulk, shear and Young's moduli, in a hybrid", "method": {"name": "small strains in a hybrid, starting from the crystal as relaxed in r²SCANh", "program": "dft", "run_in": "r²SCANh", "as_run": ["The DFT code strained the relaxed crystal in r²SCANh. Its stresses are corrected for a coarse k-mesh by runs of r²SCAN."], "in_general": "The crystal is strained slightly along each independent direction, in the hybrid that relaxed it and its own magnetic order. Each cell's atoms are relaxed on a coarse k-mesh, and r²SCAN's change of stress on a fine one corrects for that, except in a magnetic or correlated insulator, or where a strain nearly closes r²SCAN's gap. The moduli are Hill's means at 0 K. The DFT code relaxes the crystal and each strained cell's atoms, and gives the stresses. Our own scripts combine them and fit the constants."}, "notes": ["The DFT code strained the relaxed crystal in r²SCANh. Its stresses are corrected for a coarse k-mesh by runs of r²SCAN."], "structure": {"cell": {"a": 8.648, "c": 7.276}, "sites": [["Tl", "4a", 0, 0, 0.25], ["In", "4b", 0, 0.5, 0.25], ["Te", "8h", 0.1763, 0.6763, 0]], "relaxed_in": "r²SCANh", "starting_structure": "a measured one from the Crystallography Open Database"}, "values": {"bulk_modulus_in_GPa": 23, "shear_modulus_in_GPa": 14, "Young's_modulus_in_GPa": 34}, "notes_on_the_results": {"notes": ["Elastic constants in GPa (atoms relaxed under strains of about 1%, x along a and y in the plane of a and b): C₁₁ = 35.2, C₁₂ = 15.8, C₁₃ = 13.0, C₃₃ = 61.4, C₄₄ = 13.6, C₆₆ = 12.8.", "A polycrystal, by Hill's mean: bulk modulus 23.5 GPa, shear modulus 13.6 GPa, Young's modulus 34.2 GPa, Poisson's ratio 0.26.", "Held at r²SCANh's lattice and not its own, and with its atoms relaxed, r²SCAN gives a bulk modulus of 23.6 GPa and a shear modulus of 13.4 GPa."]}, "run_times": {"this_calculation": ["r²SCAN relaxation in a fixed cell for the elastic constants, 3 runs (8 atoms, 4×4×4 k-mesh): from 33 s (3 steps) to 40 s (4 steps) on 4 vCPUs, summing to 1.9 min.", "r²SCAN relaxation in a fixed cell for the elastic constants, 2 runs (8 atoms, 4×4×4 k-mesh, 5 steps): 32 to 56 s each on 16 vCPUs (Intel Xeon).", "r²SCANh relaxation in a fixed cell for the elastic constants, 4 runs (8 atoms, 3×3×3 k-mesh): from 45 s (1 step) to 91 s (2 steps) on 16 vCPUs (AMD EPYC), summing to 4.1 min.", "r²SCAN single point for the elastic constants, 8 runs (8 atoms): from 7 s (3×3×3 k-mesh) to 11 s (4×4×4 k-mesh) on 4 vCPUs (Intel Xeon), summing to 70 s.", "Together these used 1.7 vCPU-hours."]}}